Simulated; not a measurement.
{"formula": "C14H6Dy2K2O18", "space_group": "P-1", "property": "band gap under pressure", "method": {"name": "r²SCAN+rVV10, from cells of slightly less and more volume with the shape and atoms relaxed, at 0 K", "program": "our DFT code", "known_error": "In our tests of r²SCAN on nine mostly stiff crystals without moments, the gap's dE/d ln V was on average 1.0 eV from the measured one and its dE/dP 7 meV per GPa, though a soft crystal's error per GPa can be many times that; none of those tests used our PAW files with 4f in the core."}, "notes": ["With 4f held in the core, the band edges are those of the other electrons, and the real crystal may have a 4f level between them.", "The remaining notes are on the crystal's structure and ground state.", "Dy is calculated as trivalent, with its 4f electrons held in the core, so their moment and levels are left out. Its PAW file is pslibrary's, regenerated with an added f projector that was set by agreement with VASP.", "The gap in r²SCAN+rVV10 is usually too narrow, but the 4f levels that are left out, above all Pr's and Tb's, can really lie inside a wide gap, and make the real one narrower still."], "caution": "Some of these results are doubtful; see the notes after them.", "values": {"gap_slope_with_pressure_meV_per_GPa": -26.9, "gap_slope_with_log_volume_eV": 0.93, "least_direct_gap_slope_with_log_volume_eV": 0.91, "hydrostatic_bulk_modulus_GPa": 34.4}, "structure": {"cell": {"a": 6.595, "b": 7.467, "c": 10.795, "alpha": 100.51, "beta": 103.16, "gamma": 106.97}, "sites": [["K", "2i", 0.1271, 0.3745, 0.3956], ["Dy", "2i", 0.1336, 0.8467, 0.2464], ["H", "2i", 0.1367, 0.1748, 0.1101], ["H", "2i", 0.3667, 0.2298, 0.2248], ["H", "2i", 0.4388, 0.7857, 0.9363], ["C", "2i", 0.0316, 0.4373, 0.0449], ["C", "2i", 0.2926, 0.4793, 0.7261], ["C", "2i", 0.3659, 0.1306, 0.8062], ["C", "2i", 0.399, 0.4858, 0.8671], ["C", "2i", 0.4336, 0.3242, 0.904], ["C", "2i", 0.4655, 0.6599, 0.9643], ["C", "2i", 0.4835, 0.0995, 0.5085], ["O", "2i", 0.0071, 0.2658, 0.9878], ["O", "2i", 0.1019, 0.5149, 0.1662], ["O", "2i", 0.1083, 0.3442, 0.6627], ["O", "2i", 0.1616, 0.0349, 0.7565], ["O", "2i", 0.2116, 0.1378, 0.1853], ["O", "2i", 0.3057, 0.1011, 0.4366], ["O", "2i", 0.3648, 0.7586, 0.4078], ["O", "2i", 0.3852, 0.6102, 0.6792], ["O", "2i", 0.4819, 0.927, 0.2152]], "relaxed_in": "r²SCAN+rVV10", "starting_structure": "a measured one from the Crystallography Open Database"}, "ground_state": {"method": "r²SCAN+rVV10", "program": "our DFT code", "energy_above_hull_meV_per_atom": 98, "band_gap_eV": 3.47, "magnetic_order_without_4f_moments": "none"}, "notes_on_the_results": {"notes": ["With 2% less and more volume (steps of 0.02 in ln V), and the shape and atoms relaxed, the pressure changes by +0.74 and −0.64 GPa, which is a bulk modulus of 34.4 GPa. Each 1% of volume changes a by 0.23%, b by 0.29% and c by 0.62%, and the angles too.", "The r²SCAN+rVV10 gap changes by −21 meV when squeezed and by +16 meV when stretched, so dE/d ln V is 0.93 eV and dE/dP is −26.9 meV per GPa.", "The gap stays direct, so the least direct gap has nearly the same slope.", "A slope of under 1 eV in the volume is within the method's error, so even its sign is unsure."]}, "run_times": {"this_property": ["Our DFT code, r²SCAN+rVV10 relaxation in a fixed cell, 9 runs (42 atoms, 96 k-points): from 36 s (6 steps) to 3.4 min (8 steps) on 16 vCPUs, summing to 17 min.", "Our DFT code, r²SCAN+rVV10 single point with band energies, 3 runs (42 atoms, 24 k-points): from 10 s (bands at 44 k-points) to 20 s (bands at 45 k-points) on 16 vCPUs, summing to 41 s.", "Together these used 4.6 vCPU-hours."]}}